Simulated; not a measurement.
{"formula": "FeSiO3", "space_group": "Pbca", "property": "the elastic constants, and the bulk, shear and Young's moduli, in a hybrid", "method": {"name": "small strains in a hybrid, starting from the crystal as relaxed in r²SCAN0", "program": "dft", "run_in": "r²SCAN0", "as_run": ["The DFT code strained the relaxed crystal in r²SCAN0. Its stresses aren't corrected for its coarse k-mesh, since we make no such correction for a magnetic insulator."], "by_quantity": ["bulk modulus: r²SCAN0, Hill's mean"], "in_general": "The crystal is strained slightly along each independent direction, in the hybrid that relaxed it and its own magnetic order. Each cell's atoms are relaxed on a coarse k-mesh, and r²SCAN's change of stress on a fine one corrects for that, except in a magnetic or correlated insulator, or where a strain nearly closes r²SCAN's gap. The moduli are Hill's means at 0 K. The DFT code relaxes the crystal and each strained cell's atoms, and gives the stresses. Our own scripts combine them and fit the constants."}, "notes": ["The DFT code strained the relaxed crystal in r²SCAN0. Its stresses aren't corrected for its coarse k-mesh, since we make no such correction for a magnetic insulator."], "structure": {"cell": {"a": 5.228, "b": 18.357, "c": 9.032}, "sites": [["Fe", "8c", 0.1266, 0.1246, 0.1553], ["Fe", "8c", 0.1302, 0.1225, 0.5125], ["Si", "8c", 0.049, 0.7264, 0.6608], ["Si", "8c", 0.2146, 0.0262, 0.8337], ["O", "8c", 0.0377, 0.6864, 0.1584], ["O", "8c", 0.0548, 0.6861, 0.5041], ["O", "8c", 0.081, 0.5519, 0.7037], ["O", "8c", 0.1821, 0.197, 0.734], ["O", "8c", 0.1913, 0.5661, 0.9806], ["O", "8c", 0.2168, 0.5617, 0.3345]], "relaxed_in": "r²SCAN0", "starting_structure": "a measured one from the Crystallography Open Database"}, "values": {"bulk_modulus_in_GPa": 97, "shear_modulus_in_GPa": 58, "Young's_modulus_in_GPa": 146}, "notes_on_the_results": {"notes": ["Elastic constants in GPa (atoms relaxed under strains of about 1%, x along a and y in the plane of a and b): C₁₁ = 162, C₁₂ = 65.9, C₁₃ = 40.3, C₂₂ = 205, C₂₃ = 88.4, C₃₃ = 147, C₄₄ = 55.4, C₅₅ = 69.2, C₆₆ = 66.5.", "A polycrystal, by Hill's mean: bulk modulus 97.4 GPa, shear modulus 58.2 GPa, Young's modulus 146 GPa, Poisson's ratio 0.25."]}, "run_times": {"this_calculation": ["r²SCAN0 relaxation in a fixed cell for the elastic constants, 7 runs (80 atoms, 4 k-points, spin-polarised): from 3.4 min (4 steps) to 12 min (7 steps) on 32 vCPUs, summing to 46 min."]}}